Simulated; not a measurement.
{"formula": "Ag3P11", "space_group": "Cm", "property": "lattice thermal conductivity", "of": {"temperature_K": 600}, "method": {"name": "the phonons' Boltzmann equation with three-phonon, four-phonon and isotope scattering, and wave-like tunnelling between branches, on forces from r²SCAN", "program": "The DFT code, phono3py 4.13 and FourPhonon 1.3, with our own scripts for the force constants", "known_error": "In our test of r²SCAN near 300 K on 7 crystals with such strongly damped phonons, it was typically a factor of 1.4 from the measured value, and mostly too low."}, "notes": ["The conductivity is a mean over directions, for the perfect lattice as it is at 0 K, whether or not that survives to this temperature.", "The force constants were fitted to the forces in 142 randomly displaced supercells, with Born charges found by perturbation theory with r²SCAN.", "The strongest bonds set the cubic forces' share, which says little of a loosely held atom.", "The carriers' medians are weighted by the heat that each mode carries, and that of the free path needn't be the product of the other two. These medians follow whichever modes still carry the heat, so more scattering can raise them.", "Branches are counted from the lowest at each wavevector.", "The phonons' mesh has 630 wavevectors, and a listed mode's share of the heat is that of all its equivalent wavevectors together. The modes nearest Γ also stand for the longer waves that the mesh misses, so their shares, and those of the lowest frequencies, depend on the mesh.", "Tunnelling between branches is in the conductivity, and is left out of the shares of the heat and of the medians.", "The grains' walls are taken to scatter every phonon. The values by axis within one grain have the bulk crystal's tunnelling.", "An element's sites are numbered in the order in which the structure lists them.", "Wavevectors q are in the reciprocal axes of the conventional cell."], "caution": "Some of these results are doubtful; see the notes after them.", "structure": {"cell": {"a": 13.049, "b": 7.587, "c": 6.637, "beta": 118.92}, "sites": [["Ag", "2a", 0, 0, 0], ["Ag", "2a", 0.2921, 0, 0.0269], ["Ag", "2a", 0.589, 0, 0.7982], ["P", "2a", 0.0832, 0, 0.7245], ["P", "2a", 0.4917, 0, 0.0485], ["P", "2a", 0.8104, 0, 0.0399], ["P", "4b", 0.0209, 0.2443, 0.5272], ["P", "4b", 0.0802, 0.2713, 0.2622], ["P", "4b", 0.2627, 0.3507, 0.498], ["P", "4b", 0.3333, 0.2775, 0.2676]], "relaxed_in": "r²SCAN", "starting_structure": "a measured one from the Crystallography Open Database"}, "values": {"conductivity_W_per_m_K": 1.1, "conductivity_by_axis_W_per_m_K": {"a": 1.3, "b": 1.1, "c": 0.93}, "principal_conductivities_W_per_m_K": [0.86, 1.1, 1.3], "isotopically_pure_conductivity_W_per_m_K": 1.1, "conductivity_in_100_nm_grains_W_per_m_K": 0.75, "conductivity_by_axis_within_one_100_nm_grain_W_per_m_K": {"a": 0.95, "b": 0.75, "c": 0.63}, "frequency_below_which_heat_is_carried_in_100_nm_grains_cm-1": {"50%": 37, "90%": 184}, "percent_of_heat_by_the_lowest_three_branches_in_100_nm_grains": 66, "lattice_thermal_diffusivity_mm2_per_s": 0.55, "isochoric_heat_capacity_MJ_per_m3_K": 1.94, "heat_carriers": {"median_free_path_nm": 44, "median_speed_km_per_s": 2.6, "median_lifetime_ps": 14, "percent_of_heat_capacity_that_carries_half_the_heat": 0.17}, "frequency_below_which_heat_is_carried_cm-1": {"50%": 29, "90%": 139}, "percent_of_heat_by_frequency_cm-1": {"0 to 20": 34, "20 to 40": 36, "40 to 60": 8, "60 to 80": 5, "80 to 100": 2, "100 to 120": 3, "120 to 140": 2, "140 to 160": 1, "160 to 180": 2, "180 to 200": 3, "over 200": 4}, "percent_of_heat_by_branch": {"1": 31, "2": 33, "3": 14, "4": 2, "5": 2, "6": 1, "7 to 42": 18}, "modes_that_carry_the_most_heat": [{"branch": 2, "at": "q = (1/5, 0, 0)", "equivalent_wavevectors": 2, "frequency_cm-1": 17, "speed_km_per_s": 2.8, "lifetime_ps": 98, "percent_of_heat": 6.6}, {"branch": 1, "at": "q = (0, 1/7, 0)", "equivalent_wavevectors": 2, "frequency_cm-1": 18, "speed_km_per_s": 2.7, "lifetime_ps": 71, "percent_of_heat": 5.5}, {"branch": 1, "at": "q = (1/5, 0, −1/9)", "equivalent_wavevectors": 2, "frequency_cm-1": 18, "speed_km_per_s": 2.8, "lifetime_ps": 72, "percent_of_heat": 5.1}, {"branch": 2, "at": "q = (0, 1/7, 0)", "equivalent_wavevectors": 2, "frequency_cm-1": 19, "speed_km_per_s": 2.9, "lifetime_ps": 52, "percent_of_heat": 4.7}, {"branch": 2, "at": "q = (0, 0, 1/9)", "equivalent_wavevectors": 2, "frequency_cm-1": 20, "speed_km_per_s": 2.9, "lifetime_ps": 55, "percent_of_heat": 4.3}, {"branch": 3, "at": "q = (0, 1/7, 0)", "equivalent_wavevectors": 2, "frequency_cm-1": 31, "speed_km_per_s": 4.5, "lifetime_ps": 14, "percent_of_heat": 2.9}, {"branch": 1, "at": "q = (0, 1/7, 1/9)", "equivalent_wavevectors": 4, "frequency_cm-1": 23, "speed_km_per_s": 2.4, "lifetime_ps": 31, "percent_of_heat": 2.9}, {"branch": 1, "at": "q = (1/5, 0, 0)", "equivalent_wavevectors": 2, "frequency_cm-1": 17, "speed_km_per_s": 2.7, "lifetime_ps": 45, "percent_of_heat": 2.9}], "heat_capacity_weighted_anharmonic_linewidth_percent_of_frequency": 4.4, "cubic_forces_at_classical_thermal_displacements_percent_of_harmonic": 25, "four_phonon_percent_of_heat_carrying_phonons_scattering": 14, "tunnelling_percent_of_conductivity": 18}, "ground_state": {"method": "r²SCAN", "program": "dft", "energy_above_hull_meV_per_atom": 0, "magnetic_order": "none"}, "notes_on_the_results": {"notes": ["The direction of the lowest principal value lies 5° from the normal to a and b.", "The conductivity would be 15% higher without four-phonon scattering, and unchanged in the relaxation-time approximation.", "Our own correction for the longest sound waves, which phono3py's mesh samples poorly, gives 19% of the conductivity.", "Tunnelling isn't calculated again for the mean values without four-phonon scattering, with one isotope of each element and in grains, but is held at 0.20 W/(m K).", "By the fitted force constants, the lowest optical mode at Γ is 52 cm⁻¹, with 90% of its kinetic energy on Ag (73% on Ag1 and 16% on Ag2); and the lowest mode of the waves that double the cell, at q = (1/2, 1/2, 0), is 42 cm⁻¹, with 88% of its kinetic energy on Ag (42% on Ag1 and 35% on Ag2) and 12% on P.", "At 600 K its phonons are strongly damped. Heat then also shifts their frequencies, which is left out, and can change the value by a third or more.", "A separate calculation of its harmonic spectrum, by frozen waves, found no imaginary mode at its own wavevectors.", "The remaining notes are on the crystal's structure and ground state.", "At its size, the gap in r²SCAN is typically 20 to 40% too narrow, by our tests, and can be under half the real one."]}, "run_times": {"this_property": ["Drawing of randomly displaced supercells: 2 s on 4 vCPUs (AMD EPYC).", "r²SCAN single point, 146 runs: from 7 s (42 atoms, 9 k-points) to 52 s (70 atoms, 12 k-points) on 16 vCPUs, summing to 38 min.", "r²SCAN DFPT permittivity and Born charges with their ground state (14 atoms, 75 k-points, further k-points of its own for the field's response): 61 s on 16 vCPUs (AMD EPYC).", "phono3py and FourPhonon, phonon Boltzmann transport with three-phonon scattering and randomly sampled four-phonon processes, after a fit of force constants to given forces (14 atoms, 630 three-phonon q-points): 9.2 min on 16 vCPUs (AMD EPYC).", "Together these used 13 vCPU-hours."]}}